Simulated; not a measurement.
{"formula": "RbCl", "space_group": "Fm-3m", "property": "an insulator's band gap by Slater's half-occupation idea, a semilocal stand-in for GW", "method": {"name": "the DFT-1/2 method, starting from the crystal as relaxed in r²SCAN+rVV10", "program": "VASP 6.6.1; Quantum ESPRESSO 7.5 for the free atoms' tabulated potentials", "run_in": "PBEsol-1/2", "in_general": "Ferreira, Marques and Teles's method (2008) adds to PBEsol the change in an atom's potential on losing half an electron, cut off to give the widest gap. It is self-consistent, without spin–orbit coupling. Against Tran and Blaha's measured gaps (2017), ours average 0.3 eV too wide for 32 semiconductors (at worst 1.0), and too narrow for five wide-gap oxides (0.5), seven wide-gap halides (1.0), and copper(I) oxide and halides (0.9). Quantum ESPRESSO's atomic code gives that change in the potential, and VASP the levels. Our own scripts trim the change, add it to the PAW data, choose the shells and radii, and find the band edges.", "caveats": ["Its base functional and its rule for d shells were kept here partly because the alternatives overshot measured gaps further, and this crystal may have been among those compared."]}, "values": {"band_gap_in_PBEsol-1/2_in_eV": 7.57, "excess_of_the_least_direct_gap_over_the_band_gap_in_PBEsol-1/2_in_eV": 0}, "structure": {"cell": {"a": 6.547}, "sites": [["Rb", "4a", 0, 0, 0], ["Cl", "4b", 0.5, 0.5, 0.5]], "relaxed_in": "r²SCAN+rVV10", "starting_structure": "a measured one from the Crystallography Open Database"}, "notes_on_the_results": {"notes": ["Band gap in PBEsol-1/2, by VASP, on the structure that r²SCAN+rVV10 gave: 7.57 eV, direct, at Γ.", "In plain PBEsol, the valence top's projection on the atoms' orbitals is 97% Cl p. Half an electron was taken from Cl 3p.", "The radius was scanned on a coarser k-mesh, where plain PBEsol gives a gap of 4.89 eV. With Cl 3p's potential cut off at 1.72, 2.02 and 2.36 Å, the gap is 7.33, 7.57 and 7.33 eV, so 2.02 Å was taken.", "With the correction, the projection is 96% Cl p at the valence top, and 80% Rb s and 20% Cl s at the conduction bottom. Only 48% of the bottom projects on the atoms' orbitals, so much of it lies outside their spheres, which those shares don't show.", "Band gap in r²SCAN+rVV10 itself, by our DFT code in the ground state: 5.53 eV, direct, at Γ."]}, "run_times": {"this_calculation": ["VASP, PBEsol-1/2 ground state and band-edge search, with the coarser runs that choose the correction (2 atoms, 5×5×5 k-mesh): 38 s on 16 vCPUs (AMD EPYC)."]}}